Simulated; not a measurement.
{"formula": "Hf2Nb4C3S3", "space_group": "C2/c", "property": "electric field gradients and quadrupole couplings", "method": {"name": "r²SCAN", "program": "dft", "known_error": "In our tests on 74 crystals, 83 quadrupole couplings of various elements lay typically 10% from the measured ones, and within 25% four times in five, though small ones can be far off."}, "notes": ["The gradients are for atoms at rest. Vzz is the tensor's principal value of largest size. A coupling is the size of eQVzz/h, for the isotope's tabulated quadrupole moment Q (Stone, IAEA, INDC(NDS)-0833, 2021). A site's number counts its element's sites in the structure's order.", "Spin–orbit coupling is left out, which can move the gradients at and beside Hf. In our tests it moved some heavy elements' by next to nothing, and Bi's in Bi₂Se₃ by over half."], "caution": "Some of these results are doubtful; see the notes after them.", "values": {"sites": {"Hf": {"Vzz_1e21_V_per_m2": 1.14, "asymmetry": 0.79, "isotope": "177Hf", "quadrupole_coupling_size_MHz": 93.0, "highest_NQR_line_MHz": 18.6}, "Nb1": {"Vzz_1e21_V_per_m2": 3.22, "asymmetry": 0.37, "Vzz_axis": "at 64° to its shortest bond (to C)", "isotope": "93Nb", "quadrupole_coupling_size_MHz": 24.9, "highest_NQR_line_MHz": 4.11}, "Nb2": {"Vzz_1e21_V_per_m2": 3.16, "asymmetry": 0.35, "Vzz_axis": "at 62° to its shortest bond (to C)", "isotope": "93Nb", "quadrupole_coupling_size_MHz": 24.4, "highest_NQR_line_MHz": 4.03}, "C1": {"Vzz_1e21_V_per_m2": 0.43, "asymmetry": 0.57}, "C2": {"Vzz_1e21_V_per_m2": 0.51, "asymmetry": 0.47}, "S1": {"Vzz_1e21_V_per_m2": 3.21, "asymmetry": 0.34, "isotope": "33S", "quadrupole_coupling_size_MHz": 5.39, "highest_NQR_line_MHz": 2.75}, "S2": {"Vzz_1e21_V_per_m2": 3.24, "asymmetry": 0.32, "isotope": "33S", "quadrupole_coupling_size_MHz": 5.44, "highest_NQR_line_MHz": 2.77}}}, "structure": {"cell": {"a": 10.059, "b": 5.831, "c": 12.073, "beta": 106.02}, "sites": [["Hf", "8f", 0.0512, 0.0843, 0.8982], ["Nb", "8f", 0.1146, 0.4219, 0.0919], ["Nb", "8f", 0.2166, 0.4152, 0.408], ["C", "4c", 0.25, 0.25, 0], ["C", "8f", 0.0808, 0.2432, 0.5], ["S", "4e", 0, 0.5753, 0.25], ["S", "8f", 0.1708, 0.0888, 0.2496]], "relaxed_in": "r²SCAN", "starting_structure": "a calculated one from the Open Quantum Materials Database"}, "ground_state": {"method": "r²SCAN", "program": "dft", "energy_above_hull_meV_per_atom": 0, "magnetic_order": "none"}, "notes_on_the_results": {"notes": ["By Löwdin's projections, Nb1's d orbitals hold 4.12 electrons, and dxy + dx²−y² − (dxz + dyz)/2 − dz² is +0.12, with z along the axis of Vzz; Nb2's d orbitals hold 4.12 electrons, and dxy + dx²−y² − (dxz + dyz)/2 − dz² is +0.12, with z along the axis of Vzz. These counts move charge from anions to cations, so they compare only between sites with like neighbours, and to about 0.03 electron. A positive imbalance makes Vzz more positive, but uneven p orbitals, which aren't counted, often outweigh it.", "At Hf, C1, C2, S1 and S2, a coarser mesh of k-points may change the gradient by up to a quarter, or by 0.04 × 10²¹ V/m² where it is small."]}, "run_times": {"this_property": ["r²SCAN single point with electric field gradients, 2 runs (24 atoms): 14 s (288 k-points) and 39 s (605 k-points) on 16 vCPUs (AMD EPYC).", "r²SCAN single point (24 atoms, 288 k-points): 97 s on 16 vCPUs (Intel Xeon).", "Together these used 40 vCPU-minutes."]}}